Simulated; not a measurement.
{"formula": "FeSeS", "space_group": "Pmn2_1", "property": "refractive index and optical absorption", "method": {"name": "r²SCAN by independent particles, moved to HSE06's gap, without excitons, local fields, phonons or spin–orbit coupling", "program": "dft"}, "notes": ["The onsets share the error of HSE06's gap. In our tests on eight compounds of Cr, Fe, Co or Ni without moments, HSE06's gap was always wider than the measured one, by 0.5 to 2.3 eV, about as much as it lay above plain r²SCAN's.", "Coordinates of k are in the reciprocal axes of the conventional cell."], "caution": "Some of these results are doubtful; see the notes after them.", "structure": {"cell": {"a": 3.482, "b": 5.588, "c": 4.611}, "sites": [["Fe", "2a", 0, 0.2378, 0], ["Se", "2a", 0, 0.6264, 0.201], ["S", "2a", 0, 0.8806, 0.785]], "relaxed_in": "r²SCAN", "starting_structure": "a calculated one from the Open Quantum Materials Database"}, "values": {"refractive_index_at_long_wavelengths": 3.61, "electronic_permittivity": 13.0, "refractive_index_at_589_nm": 4.16, "refractive_index_at_589_nm_by_polarisation": {"along a": 3.87, "along b": 4.18, "along c": 4.41}, "birefringence_at_long_wavelengths": 0.376, "birefringence_at_589_nm": 0.542, "abbe_number": null, "onset_of_direct_absorption_at_1_per_μm_eV": 2.57, "onset_above_band_gap_eV": 0.8, "onset_of_direct_absorption_at_10_per_μm_eV": 2.62, "direct_absorption_at_589_nm_per_μm": 0, "efficiency_of_an_ideal_solar_cell_0.5_μm_thick_by_direct_absorption_percent": 7.2}, "ground_state": {"method": "r²SCAN", "program": "dft", "energy_above_hull_meV_per_atom": 32, "magnetic_order": "none"}, "notes_on_the_results": {"notes": ["The shift to HSE06's gap, of 1.13 eV, is probably set by d or f levels. It would then be false for the other transitions, and this spectrum far from the real one.", "Every transition is moved up by 1.13 eV, which makes the least direct gap 2.48 eV, as in HSE06. The band gap in HSE06 is 1.77 eV, and without phonons nothing is absorbed between the two.", "The transition across r²SCAN's least direct gap, at the zone-boundary point k = (0, 0.5, 0), is forbidden or nearly so: its Kane energy 2|p|²/m is under 0.01 eV. The first transition at that point whose mean Kane energy is 1 eV or more lies 0.72 eV higher.", "The polarisations' onsets lie close together: their spread, from where one reaches 1 per μm to where all do, is 0.03 eV.", "Up to 9 eV, the mean ε₂, smoothed, has peaks of 25 at 3.8 eV and 18 at 5.2 eV.", "The mean index rises by 0.9225 from 656 to 486 nm, for an Abbe number of 3.4, which doesn't count, since the crystal absorbs at or near those wavelengths.", "Sunlight (AM1.5G) offers 20.5 mA/cm² above the band gap of 1.77 eV, of which a film 500 nm thick on a mirror, with no reflection at its front, absorbs 5.4 by direct transitions. With only the radiative loss of a perfect absorber with that gap, a film's efficiency would be 7.2%. With so indirect a gap a real film also absorbs with a phonon's help, as silicon does, and could be far more efficient.", "If this gap lies between the filled and the empty d levels of Fe, HSE06 may overstate it, since in pyrite it sets such levels over 1 eV farther apart than GW does (Zhang and Jiang, 2021, Front. Chem. 9, 747972). The onsets would then be too high, and the index too low.", "The remaining notes are on the crystal's structure and ground state.", "Another structure of this formula, one from Alexandria in space group P2_1/c, lies 5 meV per atom below the crystal.", "At its size, the gap in r²SCAN is typically 20 to 40% too narrow, by our tests, and can be under half the real one."], "on_the_method": {"known_error": "In our test on pyrite, in which so large a shift was set by d levels, this method put the edge of absorption over 1 eV too high."}}, "run_times": {"this_property": ["HSE06 single point with band energies (6 atoms, 192 k-points, bands at 7 k-points): 35 s on 16 vCPUs (AMD EPYC).", "r²SCAN single point with independent-particle optics, 2 runs (6 atoms, 200 k-points): 15 s (1 k-point for the optics, 19 empty bands) and 3.7 min (30 empty bands) on 4 vCPUs (AMD EPYC).", "Together these used 25 vCPU-minutes."]}}